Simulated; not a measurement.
{"material": "amorphous Si₅₆La₃₅Sr₉ oxide", "nominal_atomic_percent": {"La": 12.8, "O": 63.44, "Si": 20.48, "Sr": 3.29}, "how_its_cells_were_made": "The learned potential PET-MAD-S 1.6 cooled 6 melts of about 99 atoms (starting temperature 3600 to 4400 K) at 79 to 96 K/ps, with its pressure corrected to DFT's, to 45% of their starting temperature, and then to 300 K in a few ps. VASP, in r²SCAN+rVV10 without spin, then relaxed each glass's atoms and volume at 0 K. Springs kept the hot anions from pairing. So fast a quench leaves more disorder than a real glass has, and the composition may really crystallise or unmix.", "cell": "Number 1 of 6. One cell's values scatter about the glass's.", "atoms_in_the_cell": {"La": 12, "O": 61, "Si": 20, "Sr": 3}, "structure": {"method": "A learned potential's quench, last relaxed in r²SCAN+rVV10 by our DFT code.", "cubic_cell_side_angstrom": 11.158, "positions_angstrom": {"La": [[5.57, 1.04, 2.79], [8.0, 7.24, 6.84], [9.77, 10.54, 5.13], [2.29, 3.2, 1.41], [2.2, 10.56, 1.23], [0.79, 5.06, 4.87], [7.0, 11.1, 8.33], [6.23, 7.65, 0.32], [10.94, 7.43, 2.43], [2.99, 4.66, 8.3], [7.98, 4.17, 10.44], [8.95, 10.77, 0.62]], "O": [[4.25, 7.7, 7.3], [2.89, 1.42, 0.07], [9.98, 3.2, 7.13], [2.98, 1.33, 5.71], [0.53, 7.41, 4.62], [6.76, 0.84, 0.58], [6.77, 9.6, 6.6], [10.09, 5.76, 6.42], [4.15, 6.87, 9.82], [7.3, 11.02, 4.32], [8.98, 8.51, 3.97], [4.82, 2.97, 1.65], [7.39, 9.2, 1.85], [10.08, 2.75, 3.47], [4.63, 10.56, 1.15], [4.87, 10.83, 5.14], [2.27, 7.37, 0.58], [10.89, 1.42, 8.8], [1.16, 9.29, 2.99], [0.32, 10.02, 8.41], [0.36, 10.97, 10.87], [7.96, 4.22, 3.35], [8.24, 5.0, 8.07], [2.22, 0.54, 8.9], [6.49, 9.8, 10.43], [9.97, 7.83, 9.16], [5.22, 5.32, 7.94], [3.74, 5.21, 1.12], [8.28, 2.19, 8.95], [2.04, 3.18, 3.87], [0.66, 1.59, 1.72], [6.28, 8.61, 4.28], [1.59, 6.66, 9.33], [5.49, 5.06, 3.11], [6.25, 5.03, 0.54], [2.94, 8.64, 4.96], [8.28, 6.57, 10.82], [6.83, 5.76, 5.23], [6.55, 7.46, 8.77], [10.74, 4.93, 8.93], [3.76, 2.72, 9.03], [2.7, 9.16, 9.85], [5.31, 2.32, 4.8], [10.38, 5.23, 2.86], [9.18, 3.55, 1.07], [3.08, 0.92, 3.06], [7.43, 6.78, 2.78], [4.83, 0.44, 9.8], [10.83, 6.3, 11.15], [4.48, 7.52, 2.0], [1.52, 4.38, 10.59], [8.99, 0.76, 6.94], [0.75, 9.82, 5.63], [0.66, 1.04, 4.31], [9.42, 9.05, 7.03], [9.82, 8.57, 0.58], [2.17, 6.18, 2.92], [2.56, 5.14, 6.21], [9.82, 0.22, 2.76], [9.05, 10.29, 9.39], [5.39, 1.29, 7.17]], "Si": [[0.59, 5.53, 10.06], [2.23, 1.62, 4.26], [9.64, 7.38, 10.68], [5.16, 4.52, 1.59], [10.88, 1.42, 2.98], [5.63, 10.98, 11.13], [0.66, 0.18, 9.34], [3.18, 6.64, 1.76], [7.56, 8.39, 3.22], [6.98, 5.47, 3.65], [9.41, 3.97, 2.6], [3.43, 1.34, 9.72], [2.68, 7.62, 10.15], [4.64, 1.21, 5.76], [9.55, 1.85, 7.98], [6.32, 10.04, 5.12], [9.99, 9.34, 8.49], [1.41, 8.81, 4.57], [5.1, 6.9, 8.38], [9.78, 4.75, 7.61]], "Sr": [[2.7, 9.66, 7.22], [4.18, 6.71, 4.97], [6.53, 3.61, 6.68]]}}, "density": {"method": "The volume that VASP's r²SCAN+rVV10 gave after the learned potential's quench.", "known_error": "It was 4% from the measured density (root mean square) in 45 oxide glasses and dense films.", "g_per_cm3": 4.14}, "thermal_conductivity": {"method": "Calculated by the harmonic theory of Allen and Feldman, in r²SCAN+rVV10 without spin, by our plane-wave PAW DFT code. That relaxed the cell's atoms again at its volume, to 0.003 eV/Å, and found its force constants by perturbation theory, at 500 eV and Γ. They were interpolated to 4×4×4 wavevectors, with the long-ranged forces of the Born charges. A mode's diffusivity sums its couplings to the others by the heat flux, and we gave that sum's delta function a Gaussian's standard deviation of 1.3 meV, which is four spacings of the lower half of the modes. The modes have Bose–Einstein statistics, and the structure is frozen at every temperature. Anharmonicity, the long free paths of sound waves, any electrons' heat and a film's interfaces are left out.", "known_error": "It usually reads low, and it failed its check on films. For about 55 bulk oxide glasses at room temperature, it gave a median 0.8 of the measured value, and 0.65 to 1.1 for eight in ten. About a quarter of those were measured as diffusivities, which we multiplied by our own heat capacities. For 19 oxide and nitride films the median was 0.8 too, but that range was 0.5 to 1.6, and it predicted the changes between one laboratory's films no better than assuming none. In–Zn and In–Ga–Zn oxides read 0.45 to 0.75, and no oxide of Hf or Zr could be checked. Other temperatures are nearly unchecked, and the cold values can be much lower still, as Si₃N₄'s was at 100 K.", "at_300_k_w_per_m_k": 0.629, "along_x_y_and_z_at_300_k_w_per_m_k": [0.683, 0.628, 0.577], "by_temperature_w_per_m_k": {"100 K": 0.372, "150 K": 0.473, "200 K": 0.542, "250 K": 0.591, "300 K": 0.629, "400 K": 0.682, "500 K": 0.716, "600 K": 0.738}}, "dielectric_response": {"method": "Perturbation theory in r²SCAN+rVV10 by our DFT code, on a shifted 2×2×2 mesh, with the ions' part from the harmonic modes at Γ. One soft mode can dominate that part in a cell.", "known_error": "These weren't themselves checked against measurements. In 356 oxide cells both constants were a median 2% above those of a method in VASP, whose static constant erred by about 25% against measured oxides. That one was 1.6 to 1.8 times too high for five of nine films with much La or Zr, and only 0.4 to 0.6 of the four highest measured constants, those of Nb₂O₅, SrTa₂O₆, LaLuO₃ and a bismuth borate.", "electronic_dielectric_constant": 3.0, "static_dielectric_constant": 11.5, "mean_born_charges_e": {"La": 4.0, "O": -1.94, "Si": 3.14, "Sr": 2.54}}, "run_times": ["r²SCAN+rVV10 relaxation, perturbation theory with a field and Allen–Feldman sums in our DFT code (96 atoms): 437 s on 16 vCPUs (AMD EPYC)."]}